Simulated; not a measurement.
{"formula": "Cs3RbCr2Br9", "space_group": "P-3m1", "property": "refractive index and optical absorption", "method": {"name": "r²SCAN+U+rVV10 by independent particles, moved to HSE06's gap, without excitons, local fields, phonons or spin–orbit coupling", "program": "dft", "known_error": "We have no test on magnets, and in our tests on 54 other crystals with direct gaps over 1.2 eV, it missed the refractive index measured below the gap by 3% on average."}, "notes": ["In a magnet one shift for all transitions is crude, and those within an ion's own shell, which colour many such crystals, are missing. Its magnetic order, with its orbitals, has less symmetry than the given structure, and so adds to any difference between polarisations. Domains, or warmth, would average that part out.", "HSE06 can hold up moments and open a false gap in a compound that is really a metal, as many with one d electron or a mixed valence are.", "The onsets share the error of HSE06's gap. In our tests on 44 magnetic insulators of 3d metals, HSE06 missed the measured gap, mostly an edge of absorption, by 0.7 eV on average, and was usually too wide.", "The remaining notes are on the crystal's structure and ground state.", "In our tests on five chlorides and bromides, the gap in r²SCAN with a U was up to 1.5 eV too narrow.", "r²SCAN+U+rVV10 can choose the wrong magnetic order, or give one to a crystal that really has none."], "caution": "Some of these results are doubtful; see the notes after them.", "values": {"refractive_index_at_long_wavelengths": 2.65, "electronic_permittivity": 7.01, "refractive_index_at_589_nm": 1.88, "refractive_index_at_589_nm_by_polarisation": {"across c": 1.9, "along c": 1.85}, "birefringence_at_long_wavelengths": 1.446, "birefringence_at_589_nm": 0.698, "abbe_number": null, "onset_of_direct_absorption_at_1_per_μm_eV": 0.47, "onset_above_band_gap_eV": 0.02, "onset_of_direct_absorption_at_10_per_μm_eV": 0.6, "direct_absorption_at_589_nm_per_μm": 4.0, "efficiency_of_an_ideal_solar_cell_0.5_μm_thick_by_direct_absorption_percent": 11.5}, "structure": {"cell": {"a": 7.623, "c": 10.318}, "sites": [["Cs", "1a", 0, 0, 0], ["Cs", "2d", "1/3", "2/3", 0.2983], ["Rb", "1b", 0, 0, 0.5], ["Cr", "2d", "1/3", "2/3", 0.8509], ["Br", "3e", 0.5, 0, 0], ["Br", "6i", 0.1759, 0.8241, 0.7135]], "relaxed_in": "r²SCAN+U+rVV10 (U = 1 eV on Cr)", "starting_structure": "a calculated one from the Alexandria database"}, "ground_state": {"method": "r²SCAN+U+rVV10", "program": "dft", "energy_above_hull_meV_per_atom": 59, "magnetic_order": "ferromagnetic", "kind_of_order_is_decided_in_this_method": false}, "notes_on_the_results": {"notes": ["Every transition is moved up by 0.20 eV, which makes the least direct gap 0.45 eV, as in HSE06. That is also its band gap.", "The transition across r²SCAN+U+rVV10's least direct gap, at L, is weak: its Kane energy 2|p|²/m is 0.59 eV, as a mean over polarisations (0.71 across c and 0.36 along c). No transition at that point up to 3.0 eV higher has a mean Kane energy of 1 eV.", "Some polarisation reaches 1 per μm at 0.45 eV, and at 0.64 eV all of them do, a spread of 0.19 eV. By axis, it is first reached at 0.47 eV across c and 0.48 eV along c.", "Up to 7 eV, the mean ε₂, smoothed by 0.1 eV, has peaks of 7.8 at 0.6 eV, 1.1 at 2.5 eV and 2.7 at 5.3 eV.", "Light of 589 nm lies above the direct gap, so the index there is the real part of a complex one, which we haven't tested and which can change fast with the wavelength. The mean index rises by 0.0688 from 656 to 486 nm, for an Abbe number of 12.6, which doesn't count, since the crystal absorbs at or near those wavelengths.", "Sunlight (AM1.5G) offers 66.8 mA/cm² above the band gap of 0.45 eV, of which a film 500 nm thick on a mirror, with no reflection at its front, absorbs 63.3. With only the radiative loss of a perfect absorber with that gap, a film's efficiency would be 11.5%.", "The order of its spins splits polarisations that the given structure makes alike, so the spread of the onsets is unsure, and the birefringence may owe something to that order.", "Where absorption is strong near so narrow a direct gap, a small error in that gap changes the index greatly, even at long wavelengths. So the index, the permittivity and any birefringence may be far off.", "The remaining notes are on the crystal's structure and ground state.", "The magnetic order is undecided, since an order that lay near or below parallel spins in rougher runs has no final run on this structure.", "A distortion to a lower symmetry strains the crystal by up to 1.2% and shifts atoms by up to 0.04 Å, which is averaged out in the structure that is given."]}, "run_times": {"this_property": ["HSE06 single point with band energies, 3 runs (15 atoms, 18 k-points, spin-polarised): from 32 s to 41 s (both of those: bands at 10 k-points) on 32 vCPUs (Intel Xeon), summing to 1.9 min.", "PBEsol+U single point, 2 runs (15 atoms, 8 k-points, spin-polarised): 6 s each on 4 vCPUs (AMD EPYC).", "PBEsol+U search for the lowest filling of the orbitals (15 atoms, 8 k-points, spin-polarised, light settings): 26 s on 4 vCPUs (AMD EPYC).", "r²SCAN+U+rVV10 single point with independent-particle optics (15 atoms, 80 k-points, 166 bands, k·p interpolation between the k-points, spin-polarised): 2.1 min on 16 vCPUs (Intel Xeon).", "r²SCAN+U+rVV10 single point with independent-particle optics (15 atoms, 80 k-points, 1 k-point for the optics, 31 empty bands, spin-polarised): 95 s on 16 vCPUs (Intel Xeon).", "Together these used 2.0 vCPU-hours."]}}